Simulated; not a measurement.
{"formula": "Sc3Sb2Te", "space_group": "Immm", "property": "plasma frequency and Fermi velocity", "method": {"name": "r²SCAN+rVV10", "program": "The DFT code and BoltzTraP2 26.3.1", "known_error": "In our tests on 28 metals, its plasma frequencies missed the measured ones by 13% in the median and were mostly too high, most of all in the magnets Fe and FeSn, at 1.7 and 2.6 times the measured."}, "notes": ["BoltzTraP2 interpolated the bands from 578 irreducible k-points. The sums over the Fermi surface are at 300 K, without spin–orbit coupling. The plasma frequency is Drude's, unscreened. All electrons are taken to have one mean free path λ, which isn't calculated. Correlations that make electrons heavier are left out."], "caution": "The crystal's structure or ground state is in some doubt; see the notes after the results.", "values": {"plasma_frequency_eV": 3.64, "rms_fermi_velocity_1e5_m_per_s": 5.97, "resistivity_times_mean_free_path_1e-16_ohm_m2": 22.6, "lowest_plasma_frequency_eV": 3.46, "highest_plasma_frequency_eV": 3.84, "resistivity_times_mean_free_path_along_best_axis_1e-16_ohm_m2": 20.9, "resistivity_times_mean_free_path_along_worst_axis_1e-16_ohm_m2": 25.0}, "structure": {"cell": {"a": 4.144, "b": 5.854, "c": 12.445}, "sites": [["Sc", "2a", 0, 0, 0], ["Sc", "4i", 0, 0, 0.3267], ["Sb", "4j", 0.5, 0, 0.1648], ["Te", "2d", 0.5, 0, 0.5]], "relaxed_in": "r²SCAN+rVV10", "starting_structure": "a calculated one from the Alexandria database"}, "ground_state": {"method": "r²SCAN+rVV10", "program": "dft", "energy_above_hull_meV_per_atom": 14, "magnetic_order": "none"}, "notes_on_the_results": {"notes": ["The plasma frequency is 3.84 eV along b, 3.62 along c and 3.46 along a, with a root mean square of 3.64.", "The resistivity times λ is 20.9 × 10⁻¹⁶ Ω m² along b, 22.1 along c and 25.0 along a, with a harmonic mean of 22.6.", "The remaining notes are on the crystal's structure and ground state.", "The crystal lies 14 meV per atom above another structure of this formula, one built by analogy with a form of Sc₃P₂Te, in space group P6_3/mmc."]}, "run_times": {"this_property": ["r²SCAN+rVV10 single point with band energies (6 atoms, 320 k-points, bands at 93 k-points): 14 s on 4 vCPUs (AMD EPYC).", "r²SCAN+rVV10 single point with band energies, 4 runs (6 atoms, 320 k-points): from 8 s (bands at 320 k-points) to 12 s (bands at 578 k-points) on 16 vCPUs (AMD EPYC), summing to 42 s.", "BoltzTraP2, band interpolation and Boltzmann transport, 3 runs (6 atoms, 8 bands): from 5 s (93 irreducible k-points) to 7 s (578 irreducible k-points) on 4 vCPUs (Intel Xeon), summing to 17 s.", "Together these used 13 vCPU-minutes."]}}